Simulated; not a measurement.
{"subject": "A step of wet etching: the Si–Si bond of SiF₃–SiH₂BH₃⁻, attacked in water by HF, with 3 further water molecules", "context": "The cluster is a free molecule that stands for one site of boron-doped silicon, with no lattice to hold it. The etchant is met in dilute HF. Clusters and etchants are crossed systematically, so this needn't be a workable etch, and one step's rate isn't a film's etch rate.", "cluster_smiles": "[BH3-][SiH2:2][Si:1](F)(F)F", "etchant_smiles": "[FH:3]", "numbered_atoms": "1 is the centre, 2 leaves it, and 3 or an atom like it attacks. Protons on N, O, S and halogens are free to move, so the names are of the starting forms.", "total_charge": -1, "method": {"search": "A learned potential (OrbMol-v2), with a correction for the solvent that we fitted to DFT, searched at random for the complexes, intermediates and saddles, with protons passing directly or by way of the other molecules. It kept only paths on which the named etchant breaks the named bond, though a water may bind the centre too, and which leave the cluster's other bonds whole. So an attack by another of the molecules, on another bond or on a capping group may be faster. Most of that search ran on a quicker network that we taught to copy the potential, which then refined the lowest. All structures are closed shells, so no path by way of radicals, or of the solid's own electrons and holes, was searched.", "structures_and_vibrations": "B3LYP-D4 in PySCF, in a C-PCM continuum of water with SMD's radii (but at least 2 Å for metals), then converged the lowest candidates, followed each saddle downhill to both its ends by relaxations in short steps, and gave the vibrations, by differences of its forces. Its basis is def2-SVP on H to F, and def2-TZVP on heavier atoms without the main groups' f functions, with diffuse functions on N, chalcogens and halogens. Every structure, vibration and energy here is from DFT or beyond. ", "energies": "Final energies are single points by PySCF, in the def2-TZVPD basis with density fitting, in SMD's continuum of water at 25 °C, with SMD18's radii for Br and I and at least 2 Å for each metal. Elements past Kr have def2's scalar-relativistic core potentials, and there is no other relativity, no spin–orbit coupling and no counterpoise correction. The second continuum is C-PCM, with 1.2 times the van der Waals radii (1.32 Å for H, and at least 2.4 Å for metals) and no surface tensions. The values in a vacuum are on the same structures. There most ions with two or more negative charges don't bind their last electrons, which only the basis holds in. CCSD(T) is a composite estimate of its basis limit in a vacuum, with ωB97M-V's solvation energy added: Hartree–Fock in quadruple zeta, MP2's correlation extrapolated from triple and quadruple zeta (both by PySCF), and Psi4's DLPNO-CCSD(T) less its local MP2 in triple zeta, with its normal cut-offs, but for a tight one on pairs and looser ones on triples. The bases are jun-cc-pV(n+d)Z for H, B to F and Al to Cl, cc-pwCVnZ for the d block, and aug-cc-pwCVnZ less its highest diffuse shell for the heavier p block, with core potentials from Cu on. The d block's outer cores and the heavier p block's d shells are correlated, and other cores are frozen. On 14 small reactions of ours, the local approximation was 0.014 eV (0.6% of their mean size) from canonical CCSD(T) on average, and at most 0.04 eV (3%), and bound every complex a little too weakly.", "charges_and_bond_orders": "Charges, Wiberg's bond orders (both in intrinsic atomic orbitals) and frontier levels are ωB97M-V's in SMD. Atoms are numbered by their lines in that point's own structure, and angles are in degrees.", "free_energies": "A free energy adds to each method's energy the zero-point and thermal terms of a rigid rotor and harmonic oscillator, with Grimme's free-rotor entropy for soft modes, at 1 mol/L. Each state is the lowest arrangement that was found for it, with no symmetry number or entropy of conformers, so values are for one bond. Changes of conformer and of hydrogen bonds, the moves of protons away from an intermediate's centre or within the reactants' and products' complexes, and a metal's uptake of water are all taken to be fast.", "barriers_and_rates": "The barrier is the largest rise in free energy along the path, from the separate reactants, their complex, or any intermediate that is reached before that rise's top. B3LYP-D4, with estimated thermal terms, judges which minima off the path are so reached. But where such a minimum seemed deep enough to raise the barrier, and its way in lay within about 30 kJ/mol of that top, ωB97M-V at 25 °C settles it for all methods. Every method's barrier is along the path that is lowest by ωB97M-V, which needn't be its own lowest. Rates are Eyring's, with no tunnelling or recrossing. The continuum is that of pure water at 25 °C at every temperature, which is a rough stand-in for a hot or concentrated bath, and its own entropy is counted in the energy. Bringing molecules together costs a gas's entropy here, so a barrier from the separate reactants probably grows too fast with temperature, by roughly 15 kJ/mol in 100 K, and these rates give no reliable activation energy."}, "known_errors": "These calculations missed their check against measurements, in every method. On 31 measured rates of molecules in water, ωB97M-V's barriers are 13 kJ/mol (17%) off on average, which is over a hundredfold in rate. It orders 49 of 53 clearly different pairs of molecules' rates rightly, but its differences are about as far off as the measured ones are large. Against 19 etch rates of Si, Ge and their compounds, each taken as one site's barrier, it's 27 kJ/mol (30%) off, and orders only 16 of 21 clear pairs rightly, so it doesn't predict selectivities. Its 22 activation energies are 30 kJ/mol (51%) too low on average. No molecule tested an oxidation, fluoride's attack on Si, or any bond of Si or Ge but Si–O, and nothing tested HfO₂, ZrO₂, a low-k film or any III–V compound but AlN. For Si–Si and Si–H bonds, ωB97M-V's barriers are 4 kJ/mol (5%) off on average against five etch rates of silicon, in baths with no oxidant. In our own tests, three new searches in place of the one, with an earlier and less thorough way of following them up, moved 102 barriers by 4 kJ/mol (6%) on average, 13 of them by over 10, and by at most 26. Converging and vibrating the structures again in a triple-zeta basis on every atom moved 21 smaller cases' barriers by 1.2 kJ/mol (1.4%) on average, and by at most 4. The forces leave out the grid's response. Adding it, on a finer grid, moved 34 structures' free energies by 0.3 kJ/mol on average (0.4% of a typical barrier), and by at most 3.", "separate_reactants": {"about": "The zero of every level is the cluster alone at 1 mol/L, and the etchant together with its waters at 1 mol/L, each in the continuum.", "cluster": {"centre": "Si3", "centre's_charge": 1.64, "centre's_neighbours": [{"atoms": "Si3–Si2", "group": "SiH₂(B), which leaves", "length_ang": 2.332, "bond_order": 0.93, "charge": 0.29}, {"atoms": "Si3–F4", "group": "F", "length_ang": 1.619, "bond_order": 0.63, "charge": -0.59, "hydrogen_bonds_accepted": 0, "angle_from_the_leaving_atom": 114}, {"atoms": "Si3–F5", "group": "F", "length_ang": 1.62, "bond_order": 0.63, "charge": -0.59, "hydrogen_bonds_accepted": 0, "angle_from_the_leaving_atom": 118}, {"atoms": "Si3–F6", "group": "F", "length_ang": 1.619, "bond_order": 0.63, "charge": -0.59, "hydrogen_bonds_accepted": 0, "angle_from_the_leaving_atom": 114}], "highest_filled_eV": -9.076, "lowest_empty_eV": 0.891}, "etchant_with_its_waters": {"molecules": "HF + 3 H₂O", "highest_filled_eV": -11.694}}, "no_barrier": "No whole path from the reactants to the products was found that DFT confirmed, so the barrier is unknown. That doesn't show that the step is slow.", "minima_found": [{"point": "the reactants' complex", "molecules": "BSi₂H₅F₃⁻ + HF + 3 H₂O", "free_energy_at_25_C_kJ_per_mol": {"ωB97M-V": 28.3, "PBE0-D3(BJ)": 25.4, "r²SCAN-D4": 24.3, "LC-ωPBE-D3(BJ)": 29.1, "CCSD(T)": 30.2, "ωB97M-V in C-PCM": 29.8}, "energy_without_thermal_terms_by_ωB97M-V_kJ_per_mol": -24.1, "centre": "Si3", "centre's_charge": 1.63, "centre's_neighbours": [{"atoms": "Si3–Si2", "group": "SiH₂(B), which leaves", "length_ang": 2.333, "bond_order": 0.93, "charge": 0.3}, {"atoms": "Si3–F4", "group": "F", "length_ang": 1.616, "bond_order": 0.63, "charge": -0.58, "hydrogen_bonds_accepted": 0, "angle_from_the_leaving_atom": 115}, {"atoms": "Si3–F5", "group": "F", "length_ang": 1.618, "bond_order": 0.64, "charge": -0.58, "hydrogen_bonds_accepted": 0, "angle_from_the_leaving_atom": 118}, {"atoms": "Si3–F6", "group": "F", "length_ang": 1.625, "bond_order": 0.62, "charge": -0.58, "hydrogen_bonds_accepted": 1, "angle_from_the_leaving_atom": 114}]}, {"point": "the products' complex", "molecules": "SiH₄O₂F₄ + BSiH₆⁻ + H₂O", "free_energy_at_25_C_kJ_per_mol": {"ωB97M-V": -95.8, "PBE0-D3(BJ)": -70.4, "r²SCAN-D4": -95.3, "LC-ωPBE-D3(BJ)": -84.4, "CCSD(T)": -92.4, "ωB97M-V in C-PCM": -93.5}, "energy_without_thermal_terms_by_ωB97M-V_kJ_per_mol": -157.0, "centre": "Si3", "centre's_charge": 2.01, "centre's_neighbours": [{"atoms": "Si3–Si2", "group": "SiH₃(B), which leaves", "length_ang": 6.107, "bond_order": 0, "charge": 0.53}, {"atoms": "Si3–F4", "group": "F", "length_ang": 1.665, "bond_order": 0.53, "charge": -0.64, "hydrogen_bonds_accepted": 0}, {"atoms": "Si3–F5", "group": "F", "length_ang": 1.662, "bond_order": 0.55, "charge": -0.63, "hydrogen_bonds_accepted": 0}, {"atoms": "Si3–F6", "group": "F", "length_ang": 1.666, "bond_order": 0.55, "charge": -0.63, "hydrogen_bonds_accepted": 0}, {"atoms": "Si3–F7", "group": "F", "length_ang": 1.672, "bond_order": 0.53, "charge": -0.64, "hydrogen_bonds_accepted": 0}, {"atoms": "Si3–O9", "group": "OH₂", "length_ang": 1.865, "bond_order": 0.42, "charge": -0.69, "hydrogen_bonds_accepted": 0}, {"atoms": "Si3–O10", "group": "OH₂", "length_ang": 1.933, "bond_order": 0.37, "charge": -0.67, "hydrogen_bonds_accepted": 0}]}], "net_reaction": {"about": "That bond's reaction with the neutral reagent, between separate molecules in the continuum with no explicit water, each at 1 mol/L but for water, which is pure. Against eight measured equilibria, ωB97M-V's net reactions are 28 kJ/mol (109%) too favourable for the four in which HF replaces a borate's OH, and 6 (47%) off on average for the rest. Against the NBS tables (Wagman et al., J. Phys. Chem. Ref. Data 11, Suppl. 2, 1982), ωB97M-V in SMD hydrates a lone HF 14 kJ/mol (43%) too weakly, and a water 4 kJ/mol (16%) too strongly, which by itself makes the side with HF too high.", "smiles": "F + [BH3-][SiH2][Si](F)(F)F >> F[Si](F)(F)F + [BH3-][SiH3]", "free_energy_at_25_C_kJ_per_mol": {"ωB97M-V": -105.6, "PBE0-D3(BJ)": -89.4, "r²SCAN-D4": -109.7, "LC-ωPBE-D3(BJ)": -93.1, "CCSD(T)": -110.7, "ωB97M-V in C-PCM": -105.6}, "energy_without_thermal_terms_by_ωB97M-V_kJ_per_mol": -96.4}, "other_saddles_or_held_points": {"about": "These are the structures' own B3LYP-D4 energies, with no thermal terms, above the reactants' complex. None is on the paths above.", "list": [{"between": ["the reactants' complex", "an adduct"], "is_a_saddle": true, "energy_kJ_per_mol": 14.4, "changing_bonds_ang": ["Si–F 2.29", "F–H 1.20", "O–H 1.15"]}, {"between": ["an adduct", "a side reaction's product"], "is_a_saddle": true, "energy_kJ_per_mol": 48.0, "changing_bonds_ang": ["B–H 1.59", "O–H 1.46"]}, {"between": ["the reactants' complex", "a side reaction's product"], "is_a_saddle": true, "energy_kJ_per_mol": 62.2, "changing_bonds_ang": ["B–H 1.52", "Si–F 2.71", "F–H 1.47"]}]}, "starts_in_the_search": 24087, "series": ["SiF₃ bound to a substituted Si, in which what changes is the group that leaves", "SiF₃–SiH₂BH₃⁻ with each etchant"], "structures_ang": {"the separate cluster": ["B 0.691 -1.728 -0.351", "Si -0.611 -0.224 -0.657", "Si -0.169 1.593 0.735", "F 1.333 2.183 0.599", "F -1.087 2.918 0.575", "F -0.286 1.270 2.318", "H 1.826 -1.302 -0.575", "H 0.404 -2.642 -1.129", "H 0.584 -2.096 0.821", "H -0.623 0.468 -1.987", "H -2.063 -0.440 -0.350"], "the reactants' complex": ["B -2.321 -1.392 0.459", "Si -1.197 -2.521 -0.770", "Si 0.782 -1.450 -1.384", "F 1.668 -0.907 -0.146", "F 1.857 -2.290 -2.254", "F 0.569 -0.117 -2.289", "F 1.191 1.128 2.569", "O -0.846 1.378 1.332", "O 2.606 2.417 0.556", "O 0.243 2.468 -0.878", "H -1.666 -1.194 1.484", "H -3.354 -2.006 0.723", "H -2.574 -0.334 -0.118", "H -0.643 -3.814 -0.256", "H -1.732 -2.865 -2.128", "H 0.291 1.200 2.053", "H -0.551 1.760 0.459", "H -1.287 0.524 1.129", "H 3.277 1.835 0.168", "H 2.250 1.918 1.321", "H 1.143 2.484 -0.469", "H 0.296 1.779 -1.560"], "the products' complex": ["B 0.858 1.495 -0.562", "Si 2.131 2.948 -1.116", "Si -2.020 -1.427 -0.160", "F -1.948 -0.686 -1.649", "F -2.099 -2.969 -0.776", "F -3.672 -1.248 -0.047", "F -1.894 -1.946 1.424", "O 1.189 -2.244 1.866", "O -0.157 -1.494 -0.236", "O -1.847 0.360 0.555", "H 1.047 0.516 -1.298", "H 1.050 1.197 0.616", "H -0.295 1.920 -0.727", "H 2.010 4.226 -0.334", "H 2.009 3.402 -2.544", "H -1.698 0.399 1.515", "H 0.592 -2.434 2.608", "H 1.665 -3.076 1.712", "H 0.341 -1.797 0.593", "H 0.313 -0.693 -0.587", "H 3.586 2.597 -0.987", "H -1.160 0.951 0.135"]}, "run_times": ["search by a learned potential (OrbMol-v2) plus a model of solvation, 5 runs (11 to 22 atoms): 18 to 1,280 s each on 16 vCPUs (AMD EPYC, Intel Xeon).", "convergence of saddles, with the descents to their ends, by B3LYP-D4 in C-PCM water, in PySCF, 18 runs (22 atoms): 62 to 4,420 s each on 8 vCPUs (AMD EPYC, Intel Xeon).", "relaxation of the lowest candidates by B3LYP-D4 in C-PCM water, in PySCF, 6 runs (22 atoms): 256 to 344 s each on 8 vCPUs (AMD EPYC, Intel Xeon).", "vibrations by B3LYP-D4 in C-PCM water, in PySCF, 2 runs (22 atoms): 314 to 491 s each on 16 vCPUs (AMD EPYC).", "relaxation of the lowest candidates by B3LYP-D4 in C-PCM water, in PySCF, 5 runs (2 to 11 atoms): 12 to 117 s each on 4 vCPUs (AMD EPYC, Intel Xeon).", "vibrations by B3LYP-D4 in C-PCM water, in PySCF, 5 runs (2 to 11 atoms): 7 to 207 s each on 4 vCPUs (AMD EPYC).", "search by a learned potential (OrbMol-v2) plus a model of solvation, 3 runs (2 to 8 atoms): 11 to 22 s each on 4 vCPUs (AMD EPYC, Intel Xeon).", "def2-TZVPD single points in PySCF, in four functionals in SMD water, and in ωB97M-V also in C-PCM and a vacuum, 7 runs (2 to 22 atoms): 11 to 622 s each on 4 vCPUs (AMD EPYC, Intel Xeon)."]}